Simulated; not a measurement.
{"formula": "FrSb(AsO4)2", "space_group": "P-3", "property": "electric field gradients and quadrupole couplings", "method": {"name": "r²SCAN", "program": "dft", "known_error": "In our tests on 74 crystals, 83 quadrupole couplings of various elements lay typically 10% from the measured ones, and within 25% four times in five, though small ones can be far off."}, "notes": ["The gradients are for atoms at rest. Vzz is the tensor's principal value of largest size. A coupling is the size of eQVzz/h, for the isotope's tabulated quadrupole moment Q (Stone, IAEA, INDC(NDS)-0833, 2021). A site's number counts its element's sites in the structure's order.", "Spin–orbit coupling is left out, which can move the gradients at and beside Sb. In our tests it moved some heavy elements' by next to nothing, and Bi's in Bi₂Se₃ by over half.", "We haven't compared a gradient at Fr with measurement, so the known error doesn't cover it.", "The remaining notes are on the crystal's structure and ground state.", "Nearly all the compounds of Fr from which the hull is built are copies of like elements' compounds, so a missing competing phase is likelier than usual.", "The gap in r²SCAN is typically 20 to 30% too narrow, by our tests."], "structure": {"cell": {"a": 5.004, "c": 9.667}, "sites": [["Fr", "1a", 0, 0, 0], ["Sb", "1b", 0, 0, 0.5], ["As", "2d", "1/3", "2/3", 0.3151], ["O", "2d", "1/3", "2/3", 0.1467], ["O", "6g", 0.0317, 0.3323, 0.3793]], "relaxed_in": "r²SCAN", "starting_structure": "a guess, made by putting other elements into another crystal's structure, with its cell estimated from like compounds, by learned potentials and a fit to DFT's volumes"}, "values": {"sites": {"Fr": {"Vzz_1e21_V_per_m2": 14.6, "asymmetry": 0.0}, "Sb": {"Vzz_1e21_V_per_m2": -0.76, "asymmetry": 0.0, "isotope": "121Sb", "quadrupole_coupling_size_MHz": 10.0, "highest_NQR_line_MHz": 3.0}, "As": {"Vzz_1e21_V_per_m2": -12.8, "asymmetry": 0.0, "Vzz_axis": "along c (towards a neighbouring O)", "isotope": "75As", "quadrupole_coupling_size_MHz": 96.6, "highest_NQR_line_MHz": 48.3}, "O1": {"Vzz_1e21_V_per_m2": 14.7, "asymmetry": 0.0, "isotope": "17O", "quadrupole_coupling_size_MHz": 9.07, "highest_NQR_line_MHz": 2.72}, "O2": {"Vzz_1e21_V_per_m2": 14.7, "asymmetry": 0.51, "isotope": "17O", "quadrupole_coupling_size_MHz": 9.11, "highest_NQR_line_MHz": 2.61}}}, "ground_state": {"method": "r²SCAN", "program": "dft", "energy_above_hull_meV_per_atom": 0, "magnetic_order": "none"}, "notes_on_the_results": {"notes": ["By Löwdin's projections, As's p orbital along the axis of Vzz holds 0.66 electrons, and the two across it 0.66 each on average. These counts move charge from anions to cations, so they compare only between sites with like neighbours, and to about 0.03 electron. In our tests an imbalance of under 0.2 electron followed the gradient poorly."]}, "run_times": {"this_property": ["r²SCAN single point with electric field gradients (12 atoms, 243 k-points): 29 s on 4 vCPUs (Intel Xeon).", "r²SCAN single point (12 atoms, 243 k-points): 40 s on 4 vCPUs (Intel Xeon).", "Together these used 4.6 vCPU-minutes."]}}